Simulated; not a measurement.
{"formula": "AlN", "crystal": "AlN", "space_group": "P6_3mc", "property": "how much a point defect lowers the lattice thermal conductivity", "of": {"defect": "Mn on Al's site", "site": "2b (0.3333, 0.6667, 0.0017)", "charge": 0, "unpaired_electrons": 4, "guest's_distance_from_that_site_in_r²SCAN_Å": 0.02, "masses_amu": {"Mn": 54.9, "Al": 27.0}, "1e20_per_cm3_as_percent_of_the_atoms": 0.1}, "series": ["Defects on Al's site in AlN, at a charge of 0, as scatterers of heat", "Mn on Al's site in AlN, at each charge, as a scatterer of heat", "Mn on Al's site in different crystals, at a charge of 0, as a scatterer of heat"], "method": {"programs": "VASP 6.6.1 for the forces, phono3py 4.13 for three-phonon scattering and the Boltzmann equation, FourPhonon 1.3 for four-phonon scattering, and our own scripts for the sum over the three lowest branches, isotope scattering (by Tamura's formula), relaxations, force constants and T-matrix", "steps": ["The defect's spin and starting structure were taken from a separate search of ours in VASP, among several structures. By that search's energies in r²SCAN, set against HSE06's band edges, this is its stable charge for Fermi levels from 1.81 to 2.69 eV above the valence-band top, in a gap of 5.6 eV.", "It was relaxed in r²SCAN in supercells of 72 and 192 sites, and from r²SCAN's structure in HSE06 and in PBEsol in 72, each at that method's own lattice constants, with its spin held. Since one k-point can distort a defect in the small supercell, r²SCAN relaxed it there with 3 symmetric ones, and the force that one alone then leaves was taken out of the other two methods' relaxations. Its distances and stretching constants are given for the large supercell in r²SCAN, and for the small one in the other two. ", "In each of those, force constants were calculated for the guest and its first neighbours, and for any far-moved or spin-bearing atoms and their neighbours, by moves of ±0.02 Å, with symmetry used for equivalent atoms. In r²SCAN's small supercell that was done for the nearest 18 atoms, out to about the second neighbours, and every method takes the outer ones' part from there. HSE06 and PBEsol take the change from the small supercell to the large one from r²SCAN. Further out, to about 9 Å, the change in the force constants comes from the defect's strain and the pure crystal's third-order constants.", "Each phonon's rate of scattering is the T-matrix's, which holds to all orders for one defect in an endless crystal (after Mingo and others, 2010). It's averaged over the defect's orientations, multiplied by the concentration, and added to the phonon's other rates. A rate that is given for a frequency is a weighted mean over the phonons within about 12% of it, each scaled to it as the fourth power (or within about 20% and as the square, for the pure crystal's). So near a sharp resonance it can be far from the rate at that very frequency. Mass and bonds interfere, so their separate parts don't add up to the whole. A resonance here is a frequency at which one scattering channel's phase shift rises through an odd multiple of π/2, where that channel scatters as strongly as it can. It may be sharp or very broad, and is counted only if the shift goes on by at least 0.1π before it falls back. The shifts are found with the crystal's spectrum smoothed over about 0.2% of its highest frequency, so a resonance that needs a sharper feature of that spectrum, such as a flat band's edge, isn't counted. In 200 tests on coarser grids of frequencies and wavevectors, 96% gave the same result within 3%. In the others the lowest resonance moved by up to 60%, or was found on only one grid.", "The pure crystal was relaxed in each method, at 0 K and with no thermal expansion. HSE06's was relaxed in r²SCAN with the hybrid's change in the forces and stress added, as found in a supercell of 72 atoms.", "Its harmonic force constants come from moving each atom by ±0.02 Å, in r²SCAN in a supercell of 192 atoms. HSE06's and PBEsol's are those, plus the method's own difference from r²SCAN in 72 atoms. Each supercell has one k-point, away from Γ, and a cutoff of 420 eV. The dipoles' long-range part has VASP's Born charges in PBEsol, and the electronic permittivity in r²SCAN from our DFT code. It's multiplied by 1.01 in HSE06 and 0.92 in PBEsol, as fitted to their distant force constants.", "Its third- and fourth-order constants were fitted to the forces in small, randomly shaken supercells, in r²SCAN and in PBEsol. HSE06 has no fit of its own. It takes r²SCAN's, with the third order multiplied by 0.99, the ratio of the two methods' cubic forces in one shaken supercell.", "The conductivity is the lattice's alone, with three-phonon, four-phonon and natural isotope scattering, and is a mean over directions unless one is named. Relaxation times were summed over a mesh of 10,625 wavevectors, except in the three lowest branches, which our own script summed over 6,000 distinct ones that crowd towards Γ. There the three- and four-phonon rates are interpolated, with the three-phonon ones near Γ calculated on meshes two and four times as fine. For longer waves than were calculated, both are taken to fall as the square of the frequency. What the full solution of the Boltzmann equation adds to the relaxation times' result was taken from a mesh of 2,025 wavevectors, and the tunnelling between branches was added."], "known_error": "This method missed our pass mark against measurements at 300 K. For 11 impurities that give few free carriers, r²SCAN's added thermal resistivity is typically off by a factor of 1.6, either way, where the mark was 1.5. The worst three are off by 2.5 to 3, and the conductivity itself typically by 22%. Of 21 pairs of their samples that differ clearly, 15 are in the right order. A twelfth impurity gave no result. The change in the force constants is cut off beyond the nearest atoms, in every method alike. Against r²SCAN's own forces for a frozen sound wave, on ten dopants, that put the bonds' part of the scattering off by about 10% in the middle of the acoustic band, and by a typical factor of 1.5 (2.7 at worst) at the lowest frequencies tested, either way. Against published calculations of 12 defects, r²SCAN's added resistivity is within 40% for nine. For three shallow dopants it's about two to four times smaller than theirs, which we haven't explained."}, "results": {"r²SCAN": {"mean_conductivity_at_300_K_W_per_m_K": {"pure": 339, "1e17 per cm³": 338, "1e18 per cm³": 330, "1e19 per cm³": 277, "1e20 per cm³": 150, "1e21 per cm³": 50.1}, "defects_per_cm3_that_lower_it_by": {"a tenth": 4.4e+18, "half": 7.2e+19}, "with_1e20_defects_per_cm3": {"fall_at_300_K_percent": 56, "added_thermal_resistivity_at_300_K_m_K_per_kW": 3.7, "conductivity_at_300_K_with_part_of_the_scattering_W_per_m_K": {"the change of mass alone": 226, "the change of the bonds alone": 185}, "other_conductivities_W_per_m_K": {"across c, at 300 K": {"pure": 347, "with_defects": 148}, "along c, at 300 K": {"pure": 324, "with_defects": 154}, "at 200 K": {"pure": 724, "with_defects": 215}, "at 400 K": {"pure": 219, "with_defects": 117}, "at 600 K": {"pure": 129, "with_defects": 82.9}, "with boundaries that limit free paths to 20 nm, at 300 K": {"pure": 36.8, "with_defects": 28.9}, "with boundaries that limit free paths to 100 nm, at 300 K": {"pure": 103, "with_defects": 59.0}, "with boundaries that limit free paths to 1000 nm, at 300 K": {"pure": 227, "with_defects": 96.5}}, "below_which_half_of_the_heat_is_carried_by_relaxation_times_at_300_K": {"frequency_THz": {"pure": 5.4}, "free_path_nm": {"pure": 280}}, "mean_scattering_rates_of_phonons_at_300_K_per_ns": {"2 THz": {"by_the_defects": 1.0, "by_their_mass_alone": 0.13, "by_their_bonds_alone": 0.77, "in_the_pure_crystal": 3.2}, "3 THz": {"by_the_defects": 6.9, "by_their_mass_alone": 0.81, "by_their_bonds_alone": 4.2, "in_the_pure_crystal": 7.0}, "4 THz": {"by_the_defects": 41, "by_their_mass_alone": 3.4, "by_their_bonds_alone": 15, "in_the_pure_crystal": 13}, "6 THz": {"by_the_defects": 210, "by_their_mass_alone": 49, "by_their_bonds_alone": 98, "in_the_pure_crystal": 32}, "8 THz": {"by_the_defects": 91, "by_their_mass_alone": 52, "by_their_bonds_alone": 81, "in_the_pure_crystal": 63}, "12 THz": {"by_the_defects": 75, "by_their_mass_alone": 40, "by_their_bonds_alone": 45, "in_the_pure_crystal": 150}}}, "lowest_resonance": {"frequency_THz": 5.3}, "the_guest's_neighbours": [{"to": "1 N", "distance_Å": 1.92, "stretching_constant_eV_per_Å2": 9.6}, {"to": "3 N", "distance_Å": 1.98, "stretching_constant_eV_per_Å2": 6.4}], "Al's_neighbours_in_the_pure_crystal": [{"to": "3 N", "distance_Å": 1.89, "stretching_constant_eV_per_Å2": 9.0}, {"to": "1 N", "distance_Å": 1.9, "stretching_constant_eV_per_Å2": 8.2}], "principal_stiffnesses_against_moving_that_atom_alone_eV_per_Å2": {"Mn": [14.8, 14.8, 19.6], "Al in the pure crystal": [20.8, 23.0, 23.0]}}, "HSE06": {"mean_conductivity_at_300_K_W_per_m_K": {"pure": 334, "1e17 per cm³": 333, "1e18 per cm³": 325, "1e19 per cm³": 270, "1e20 per cm³": 143, "1e21 per cm³": 46.5}, "defects_per_cm3_that_lower_it_by": {"a tenth": 4.1e+18, "half": 6.6e+19}, "with_1e20_defects_per_cm3": {"fall_at_300_K_percent": 57, "added_thermal_resistivity_at_300_K_m_K_per_kW": 4.0, "conductivity_at_300_K_with_part_of_the_scattering_W_per_m_K": {"the change of mass alone": 224, "the change of the bonds alone": 174}, "other_conductivities_W_per_m_K": {"across c, at 300 K": {"pure": 342, "with_defects": 141}, "along c, at 300 K": {"pure": 320, "with_defects": 149}, "at 200 K": {"pure": 712, "with_defects": 202}, "at 400 K": {"pure": 216, "with_defects": 113}, "at 600 K": {"pure": 127, "with_defects": 80.2}, "with boundaries that limit free paths to 20 nm, at 300 K": {"pure": 36.8, "with_defects": 28.7}, "with boundaries that limit free paths to 100 nm, at 300 K": {"pure": 102, "with_defects": 57.9}, "with boundaries that limit free paths to 1000 nm, at 300 K": {"pure": 224, "with_defects": 93.0}}, "below_which_half_of_the_heat_is_carried_by_relaxation_times_at_300_K": {"frequency_THz": {"pure": 5.3}, "free_path_nm": {"pure": 280}}, "mean_scattering_rates_of_phonons_at_300_K_per_ns": {"2 THz": {"by_the_defects": 1.3, "by_their_mass_alone": 0.14, "by_their_bonds_alone": 1.1, "in_the_pure_crystal": 3.3}, "3 THz": {"by_the_defects": 9.0, "by_their_mass_alone": 0.83, "by_their_bonds_alone": 5.9, "in_the_pure_crystal": 7.1}, "4 THz": {"by_the_defects": 53, "by_their_mass_alone": 3.5, "by_their_bonds_alone": 22, "in_the_pure_crystal": 14}, "6 THz": {"by_the_defects": 220, "by_their_mass_alone": 51, "by_their_bonds_alone": 120, "in_the_pure_crystal": 32}, "8 THz": {"by_the_defects": 93, "by_their_mass_alone": 51, "by_their_bonds_alone": 79, "in_the_pure_crystal": 65}, "12 THz": {"by_the_defects": 75, "by_their_mass_alone": 40, "by_their_bonds_alone": 43, "in_the_pure_crystal": 150}}}, "lowest_resonance": {"frequency_THz": 5.3}, "the_guest's_neighbours": [{"to": "1 N", "distance_Å": 1.91, "stretching_constant_eV_per_Å2": 9.5}, {"to": "3 N", "distance_Å": 1.98, "stretching_constant_eV_per_Å2": 6.1}], "Al's_neighbours_in_the_pure_crystal": [{"to": "3 N", "distance_Å": 1.89, "stretching_constant_eV_per_Å2": 8.8}, {"to": "1 N", "distance_Å": 1.9, "stretching_constant_eV_per_Å2": 7.9}], "principal_stiffnesses_against_moving_that_atom_alone_eV_per_Å2": {"Mn": [15.2, 15.2, 19.5], "Al in the pure crystal": [20.6, 22.8, 22.8]}}, "PBEsol": {"mean_conductivity_at_300_K_W_per_m_K": {"pure": 308, "1e17 per cm³": 307, "1e18 per cm³": 297, "1e19 per cm³": 241, "1e20 per cm³": 122, "1e21 per cm³": 37.7}, "defects_per_cm3_that_lower_it_by": {"a tenth": 3.4e+18, "half": 5.4e+19}, "with_1e20_defects_per_cm3": {"fall_at_300_K_percent": 61, "added_thermal_resistivity_at_300_K_m_K_per_kW": 5.0, "conductivity_at_300_K_with_part_of_the_scattering_W_per_m_K": {"the change of mass alone": 207, "the change of the bonds alone": 142}, "other_conductivities_W_per_m_K": {"across c, at 300 K": {"pure": 314, "with_defects": 118}, "along c, at 300 K": {"pure": 297, "with_defects": 130}, "at 200 K": {"pure": 644, "with_defects": 164}, "at 400 K": {"pure": 201, "with_defects": 97.6}, "at 600 K": {"pure": 118, "with_defects": 70.7}, "with boundaries that limit free paths to 20 nm, at 300 K": {"pure": 35.5, "with_defects": 27.4}, "with boundaries that limit free paths to 100 nm, at 300 K": {"pure": 97.6, "with_defects": 54.1}, "with boundaries that limit free paths to 1000 nm, at 300 K": {"pure": 211, "with_defects": 83.2}}, "below_which_half_of_the_heat_is_carried_by_relaxation_times_at_300_K": {"frequency_THz": {"pure": 5.2}, "free_path_nm": {"pure": 260}}, "mean_scattering_rates_of_phonons_at_300_K_per_ns": {"2 THz": {"by_the_defects": 2.5, "by_their_mass_alone": 0.16, "by_their_bonds_alone": 2.0, "in_the_pure_crystal": 3.7}, "3 THz": {"by_the_defects": 20, "by_their_mass_alone": 0.99, "by_their_bonds_alone": 12, "in_the_pure_crystal": 7.8}, "4 THz": {"by_the_defects": 140, "by_their_mass_alone": 4.3, "by_their_bonds_alone": 51, "in_the_pure_crystal": 15}, "6 THz": {"by_the_defects": 170, "by_their_mass_alone": 64, "by_their_bonds_alone": 140, "in_the_pure_crystal": 36}, "8 THz": {"by_the_defects": 94, "by_their_mass_alone": 46, "by_their_bonds_alone": 80, "in_the_pure_crystal": 70}, "12 THz": {"by_the_defects": 77, "by_their_mass_alone": 36, "by_their_bonds_alone": 49, "in_the_pure_crystal": 180}}}, "lowest_resonance": {"frequency_THz": 4.7}, "the_guest's_neighbours": [{"to": "1 N", "distance_Å": 1.91, "stretching_constant_eV_per_Å2": 9.9}, {"to": "3 N", "distance_Å": 1.96, "stretching_constant_eV_per_Å2": 5.9}], "Al's_neighbours_in_the_pure_crystal": [{"to": "3 N", "distance_Å": 1.89, "stretching_constant_eV_per_Å2": 8.8}, {"to": "1 N", "distance_Å": 1.9, "stretching_constant_eV_per_Å2": 7.9}], "principal_stiffnesses_against_moving_that_atom_alone_eV_per_Å2": {"Mn": [13.1, 13.1, 19.2], "Al in the pure crystal": [19.6, 21.8, 21.8]}}}, "agreement": "At 300 K, 1e20 of these defects per cm³ lower the mean conductivity by 56% in r²SCAN, 57% in HSE06 and 61% in PBEsol. So the methods roughly agree on the added resistivity, whose largest value is 1.34 times the smallest. Beside that of the Al that it replaces, the guest's mean stiffness is 26% lower in r²SCAN, 25% lower in HSE06 and 28% lower in PBEsol. In every method the change of the bonds alone scatters more than that of mass. The lowest resonance is at 5.3 THz in r²SCAN, 5.3 THz in HSE06 and 4.7 THz in PBEsol.", "structure": {"host": {"cell_in_Å": {"r²SCAN": {"a": 3.105, "c": 4.976}, "HSE06": {"a": 3.104, "c": 4.975}, "PBEsol": {"a": 3.113, "c": 4.982}}, "sites_in_r²SCAN": [["Al", "2b", 0.3333, 0.6667, 0.0017], ["N", "2b", 0.3333, 0.6667, 0.3833]], "starting_structure": "a measured one from the Crystallography Open Database"}, "the_guest's_place_in_r²SCAN_as_fractions_of_the_cell": [0.333, 0.667, 0.997], "nearby_atoms_in_r²SCAN_in_Å_from_the_guest_with_x_along_a_and_y_in_the_plane_of_a_and_b": [["Mn", 0.0, 0.0, 0.0], ["N", 0.0, 0.0, 1.92], ["N", 1.65, -0.95, -0.58], ["N", 0.0, 1.9, -0.57], ["N", -1.64, -0.95, -0.58], ["N", 0.0, 0.0, -3.02], ["Al", 1.57, -0.91, -2.46], ["Al", 0.0, 1.81, -2.46], ["Al", -1.57, -0.91, -2.46], ["Al", 1.57, -0.91, 2.5], ["Al", 0.0, 1.82, 2.5], ["Al", -1.57, -0.91, 2.5], ["Al", -1.56, 2.71, 0.02], ["Al", 1.56, -2.71, 0.02], ["Al", 3.13, 0.0, 0.02], ["Al", 1.57, 2.71, 0.02], ["Al", -3.13, 0.0, 0.02], ["Al", -1.56, -2.71, 0.02]]}, "notes": {"on all the methods": ["These values are for this defect alone, spread at random, with no clusters or precipitates. The higher concentrations may be far more than the crystal can dissolve.", "Scattering by the defect's spin, or by its hopping between equivalent distortions, is left out.", "Spin–orbit coupling is left out.", "In r²SCAN, the added resistivity at 1e20 per cm³ changes by 1.9% without the finest mesh of wavevectors, by relaxation times, and by 4% if the second neighbours' own force constants come from the strain alone.", "The pure crystal's own force constants and scattering rates were calculated once beforehand, in 203 core-hours, which the runs below leave out."], "on PBEsol": ["Its highest filled level lies only 0.16 eV below the lowest empty one of that spin. The force constants are sensitive to that gap, and phonons may also scatter by exciting the electrons, which is left out.", "Left free, it lost some of the symmetry of r²SCAN's structure in the small supercell, but gained under 1 meV by that. The single k-point lacks that symmetry too and is the likely cause, so it was relaxed again with the symmetry held, and that is the structure used."]}, "run_times": ["r²SCAN relaxation in VASP, 3 runs (72 to 192 atoms): 915 to 3,471 s each on 32 vCPUs (AMD EPYC).", "r²SCAN relaxation in VASP (72 atoms): 580 s on 16 vCPUs (AMD EPYC).", "r²SCAN force constants in VASP, 2 runs (72 atoms): 1,048 to 1,535 s each on 16 vCPUs (AMD EPYC, Intel Xeon).", "the change in the force constants, and the supercell's stability, 4 runs: 2 to 3 s each on 4 vCPUs (AMD EPYC).", "r²SCAN force constants in VASP, 3 runs (192 atoms): 1,524 to 3,530 s each on 32 vCPUs (AMD EPYC, Intel Xeon).", "the T-matrix, and the Boltzmann equation in phono3py, 3 runs: 257 to 965 s each on 16 vCPUs (AMD EPYC).", "the scattering's phase shifts, for any resonances, 3 runs: 62 to 95 s each on 16 vCPUs (AMD EPYC).", "HSE06 relaxation in VASP (72 atoms): 945 s on 16 vCPUs (AMD EPYC).", "HSE06 single point, with the orbitals' phases, in VASP (72 atoms): 475 s on 16 vCPUs (Intel Xeon).", "HSE06 force constants in VASP, 2 runs (72 atoms): 3,058 to 3,620 s each on 16 vCPUs (AMD EPYC).", "PBEsol relaxation in VASP, 2 runs (72 atoms): 205 to 282 s each on 16 vCPUs (AMD EPYC, Intel Xeon).", "PBEsol force constants in VASP (72 atoms): 709 s on 16 vCPUs (AMD EPYC)."]}